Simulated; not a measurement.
{"material": "amorphous Ta₀.₈Si₀.₂O₂.₄ on GaN", "family": "amorphous insulators on GaN and silicon carbide", "design": {"channel": "GaN", "host": "Ta", "guest": "Si", "share": 0.2, "nitrogen": 0}, "what": "one cell of amorphous Ta₀.₈Si₀.₂O₂.₄", "formula": "Ta24O72Si6", "method": "Quenched from the melt with the learned potential PET-MAD, which also gave the vibrations, and relaxed with its cell in r²SCAN (our DFT code). The gap with vibrations is from one snapshot, so its difference from the gap at rest is noisy. A gap is at Γ. It passes over one filled level for every 20 anions, and up to as many empty ones that are spread over fewer than ten atoms. The optical permittivity is from r²SCAN in VASP.", "check_against_measurements": {"summary": "Barriers for holes were compared with 18 photoemission values from three groups, mostly of simple oxides on GaN. A change of insulator within one group's values was 0.63 eV off, against 1.03 eV for predicting no change, but among the metal oxides alone it was hardly better than predicting no change. Barriers for electrons failed the same check (1.6 eV off, no better than no change), and oxynitrides, the interface's own dipole and the other properties are unchecked.", "properties": {"barrier for holes": {"bar": "missed, with an error in a change of 0.63 eV, where 0.5 was allowed and predicting no change gives 1.03", "least_change_taken_as_resolved": "0.65 eV"}}, "failed": {"barrier for electrons": "an error in a change of 1.63 eV, against a bar of 0.50 and 1.60 for predicting no change"}}, "known_limit": "Against 12 measured cases on GaN and SiC, ten of this method's conduction edges were within about 0.8 eV, as often high as low. MgO's was about 3 eV too low, and that of an oxide of Al and Ti 1.5 eV too high. So a change in the barrier for electrons between insulators was no better than predicting none.", "caveats": ["By our own rule, a cell is partly crystallised if its cations' strongest Bragg peak is over half a perfect crystal's. Glassy ones have 0.15 to 0.4 of it, and some lie between.", "The hybrid's gaps of these glasses can miss those of real films by about 2 eV either way. Silica's is 9.9 eV against a measured 8.9 (Afanas'ev and Stesmans, 2000), and MgO's barriers on GaN are 2.3 eV for holes and 0.1 for electrons, against a measured 1.2 and 2.8 (Supardan and colleagues, 2019)."], "quench_ps": 14.1, "partly_crystallised": false, "density_g_cm3": 6.232, "optical_permittivity_zz": 3.71, "gap_ev": {"r2scan": 4.163, "hse06": 5.251, "dielectric_dependent_pbe0": 6.206, "dielectric_dependent_pbe0_with_vibrations": 6.105}, "cations": {"Si": {"anions_around": 4.0, "median_bond_angstrom": 1.626}, "Ta": {"anions_around": 5.542, "median_bond_angstrom": 1.935}}, "largest_force_left_ev_angstrom": 0.035, "structure_from_learned_potential": {"lattice_angstrom": [[11.475, 0.0, 0.0], [0.0, 11.475, 0.0], [0.0, 0.0, 11.475]], "sites_fractional": [["O", 0.3408, 0.9556, 0.2647], ["Ta", 0.3247, 0.2833, 0.7043], ["Ta", 0.0258, 0.4588, 0.036], ["Ta", 0.7193, 0.3805, 0.9188], ["O", 0.2031, 0.2322, 0.2505], ["O", 0.9822, 0.8855, 0.1929], ["O", 0.1956, 0.6313, 0.7405], ["Ta", 0.641, 0.1562, 0.3085], ["Si", 0.3114, 0.9205, 0.1309], ["O", 0.4317, 0.9335, 0.0561], ["O", 0.0667, 0.1013, 0.6432], ["O", 0.8434, 0.5335, 0.3917], ["Ta", 0.8488, 0.1395, 0.0896], ["Ta", 0.8506, 0.5846, 0.2409], ["O", 0.3387, 0.2172, 0.0572], ["O", 0.7944, 0.2834, 0.0292], ["O", 0.7832, 0.1932, 0.2363], ["O", 0.6328, 0.2516, 0.8479], ["Ta", 0.1591, 0.6255, 0.3813], ["O", 0.5733, 0.1042, 0.1536], ["Ta", 0.5795, 0.1101, 0.7937], ["Si", 0.9245, 0.9899, 0.8674], ["O", 0.3579, 0.7934, 0.6957], ["O", 0.6946, 0.0893, 0.6805], ["O", 0.1426, 0.8772, 0.5996], ["O", 0.6474, 0.2486, 0.4463], ["O", 0.7797, 0.3908, 0.7636], ["O", 0.566, 0.3648, 0.019], ["O", 0.0504, 0.0541, 0.8586], ["Ta", 0.5186, 0.768, 0.7449], ["O", 0.3481, 0.347, 0.3886], ["O", 0.5808, 0.8563, 0.2211], ["Ta", 0.6136, 0.6501, 0.0353], ["O", 0.9311, 0.8778, 0.9525], ["O", 0.9297, 0.4534, 0.1701], ["O", 0.8425, 0.0876, 0.9271], ["O", 0.4672, 0.1253, 0.376], ["Ta", 0.1788, 0.1793, 0.105], ["O", 0.109, 0.3188, 0.0364], ["O", 0.0106, 0.6479, 0.2931], ["O", 0.4544, 0.3089, 0.5971], ["O", 0.1348, 0.7966, 0.3718], ["Ta", 0.7268, 0.9199, 0.6723], ["O", 0.7227, 0.88, 0.5192], ["O", 0.095, 0.1733, 0.431], ["O", 0.687, 0.0102, 0.3537], ["Si", 0.0778, 0.161, 0.7704], ["O", 0.6078, 0.0152, 0.9256], ["O", 0.6096, 0.6948, 0.4227], ["Si", 0.3896, 0.0082, 0.3864], ["O", 0.9953, 0.2729, 0.7794], ["O", 0.1331, 0.568, 0.0841], ["Ta", 0.5932, 0.9585, 0.0824], ["O", 0.5183, 0.722, 0.8965], ["O", 0.8148, 0.7647, 0.2707], ["O", 0.4274, 0.1582, 0.759], ["O", 0.2152, 0.0168, 0.0894], ["O", 0.9034, 0.6686, 0.0823], ["O", 0.5588, 0.4841, 0.4682], ["Ta", 0.6212, 0.8532, 0.3793], ["O", 0.8755, 0.9464, 0.7418], ["O", 0.357, 0.4495, 0.1278], ["O", 0.4789, 0.9066, 0.438], ["O", 0.7391, 0.5859, 0.582], ["O", 0.3086, 0.4273, 0.7782], ["Ta", 0.1134, 0.0246, 0.5099], ["Ta", 0.223, 0.7363, 0.6176], ["Ta", 0.9398, 0.4325, 0.7559], ["O", 0.0943, 0.4776, 0.8618], ["O", 0.086, 0.627, 0.5384], ["O", 0.2923, 0.6726, 0.486], ["Si", 0.224, 0.5311, 0.8328], ["O", 0.536, 0.3094, 0.2631], ["O", 0.1231, 0.4503, 0.3831], ["Ta", 0.4509, 0.3244, 0.1193], ["O", 0.89, 0.4563, 0.9329], ["Ta", 0.9045, 0.5911, 0.5555], ["O", 0.6663, 0.5394, 0.927], ["O", 0.5521, 0.9348, 0.7166], ["Ta", 0.505, 0.3349, 0.4447], ["O", 0.9838, 0.967, 0.4289], ["O", 0.9529, 0.428, 0.5911], ["Ta", 0.1901, 0.3073, 0.4093], ["O", 0.6986, 0.5818, 0.1634], ["O", 0.9073, 0.746, 0.4871], ["O", 0.0067, 0.1362, 0.1153], ["O", 0.2248, 0.2966, 0.5764], ["O", 0.2748, 0.6052, 0.2673], ["O", 0.2971, 0.5861, 0.9378], ["Ta", 0.9718, 0.8185, 0.3512], ["O", 0.2775, 0.0281, 0.4705], ["O", 0.527, 0.6429, 0.6349], ["O", 0.6915, 0.7755, 0.7393], ["Ta", 0.8671, 0.8243, 0.0945], ["Ta", 0.2994, 0.6209, 0.1039], ["Si", 0.6117, 0.6013, 0.5291], ["O", 0.7734, 0.9863, 0.1167], ["O", 0.9233, 0.5984, 0.7208], ["O", 0.6925, 0.7992, 0.0376], ["O", 0.2705, 0.7864, 0.1107], ["O", 0.2104, 0.2006, 0.7939], ["O", 0.4689, 0.6446, 0.1052]]}, "structure_after_r2scan": {"lattice_angstrom": [[11.288, 0.137, -0.279], [0.137, 11.355, -0.11], [-0.279, -0.11, 11.783]], "sites_fractional": [["O", 0.3405, 0.9676, 0.2621], ["Ta", 0.3245, 0.2866, 0.7023], ["Ta", 0.0205, 0.4622, 0.0317], ["Ta", 0.7152, 0.3814, 0.9126], ["O", 0.1947, 0.2305, 0.2537], ["O", 0.979, 0.8863, 0.2035], ["O", 0.1927, 0.6378, 0.7455], ["Ta", 0.651, 0.1578, 0.3102], ["Si", 0.307, 0.9226, 0.1331], ["O", 0.4233, 0.9328, 0.0571], ["O", 0.073, 0.101, 0.6444], ["O", 0.8504, 0.5291, 0.3834], ["Ta", 0.8451, 0.1441, 0.0868], ["Ta", 0.853, 0.5841, 0.2391], ["O", 0.3369, 0.217, 0.0683], ["O", 0.8017, 0.2916, 0.0245], ["O", 0.7838, 0.1986, 0.2319], ["O", 0.6258, 0.2548, 0.8417], ["Ta", 0.1669, 0.6236, 0.3822], ["O", 0.5655, 0.1084, 0.1601], ["Ta", 0.578, 0.1055, 0.7943], ["Si", 0.93, 0.9913, 0.8727], ["O", 0.3621, 0.7891, 0.6926], ["O", 0.6971, 0.0844, 0.6894], ["O", 0.1467, 0.8769, 0.6], ["O", 0.659, 0.2447, 0.4496], ["O", 0.7714, 0.3962, 0.7605], ["O", 0.5717, 0.3511, 0.0252], ["O", 0.0541, 0.0591, 0.8591], ["Ta", 0.526, 0.7621, 0.7406], ["O", 0.3445, 0.3388, 0.3946], ["O", 0.5811, 0.8601, 0.2184], ["Ta", 0.6091, 0.6544, 0.0333], ["O", 0.94, 0.8833, 0.9626], ["O", 0.9326, 0.454, 0.1641], ["O", 0.8397, 0.0872, 0.9269], ["O", 0.4723, 0.1297, 0.385], ["Ta", 0.1772, 0.1815, 0.1076], ["O", 0.1034, 0.3177, 0.0324], ["O", 0.0115, 0.6513, 0.2927], ["O", 0.4581, 0.3065, 0.6014], ["O", 0.1357, 0.7954, 0.3821], ["Ta", 0.7322, 0.9151, 0.6724], ["O", 0.7229, 0.8822, 0.5206], ["O", 0.0897, 0.1729, 0.4331], ["O", 0.6976, 0.0075, 0.3498], ["Si", 0.0799, 0.1626, 0.77], ["O", 0.5944, 0.0231, 0.9329], ["O", 0.6074, 0.6913, 0.4176], ["Si", 0.3938, 0.0117, 0.3857], ["O", 0.9887, 0.2723, 0.7785], ["O", 0.13, 0.5709, 0.0827], ["Ta", 0.5864, 0.9618, 0.0843], ["O", 0.5217, 0.7226, 0.8894], ["O", 0.8085, 0.7673, 0.2742], ["O", 0.424, 0.1489, 0.7481], ["O", 0.2064, 0.0166, 0.0856], ["O", 0.9007, 0.6718, 0.0859], ["O", 0.5517, 0.4775, 0.466], ["Ta", 0.6311, 0.8482, 0.3723], ["O", 0.8829, 0.938, 0.7502], ["O", 0.369, 0.4539, 0.1287], ["O", 0.4872, 0.9061, 0.4283], ["O", 0.7428, 0.577, 0.5672], ["O", 0.3089, 0.4329, 0.7779], ["Ta", 0.1176, 0.0253, 0.5119], ["Ta", 0.2217, 0.7303, 0.6189], ["Ta", 0.9335, 0.4345, 0.7534], ["O", 0.0911, 0.4794, 0.8603], ["O", 0.089, 0.6211, 0.5365], ["O", 0.2966, 0.6626, 0.4928], ["Si", 0.2203, 0.5342, 0.8344], ["O", 0.5381, 0.3092, 0.2715], ["O", 0.1192, 0.4515, 0.381], ["Ta", 0.4598, 0.32, 0.1243], ["O", 0.884, 0.4652, 0.9261], ["Ta", 0.91, 0.5853, 0.5499], ["O", 0.6489, 0.5344, 0.9269], ["O", 0.5574, 0.9304, 0.72], ["Ta", 0.5055, 0.3221, 0.4528], ["O", 0.9814, 0.9684, 0.435], ["O", 0.9522, 0.4209, 0.5933], ["Ta", 0.1844, 0.3051, 0.4093], ["O", 0.6986, 0.5814, 0.1567], ["O", 0.9071, 0.7436, 0.485], ["O", 0.0036, 0.1368, 0.1169], ["O", 0.223, 0.3002, 0.5753], ["O", 0.2741, 0.6039, 0.2672], ["O", 0.2919, 0.5869, 0.9437], ["Ta", 0.9674, 0.8188, 0.357], ["O", 0.2823, 0.0279, 0.4686], ["O", 0.5323, 0.6394, 0.6274], ["O", 0.7011, 0.7683, 0.7341], ["Ta", 0.8688, 0.8311, 0.0942], ["Ta", 0.297, 0.6201, 0.1065], ["Si", 0.6093, 0.5971, 0.5203], ["O", 0.7703, 0.9913, 0.1134], ["O", 0.9249, 0.6005, 0.7119], ["O", 0.6895, 0.8035, 0.0382], ["O", 0.265, 0.7876, 0.1194], ["O", 0.2126, 0.2097, 0.7922], ["O", 0.4666, 0.6569, 0.1003]]}, "run_times": ["r²SCAN and HSE06 on the channel's crystal in our DFT code (4 atoms): 11 s on 16 vCPUs (Intel Xeon).", "melt, quench and vibrations of the glass with PET-MAD, 6 runs (102 atoms): 1,055 to 2,287 s each on 4 vCPUs (AMD EPYC, Intel Xeon).", "r²SCAN relaxation of the glass in our DFT code, 6 runs (102 atoms): 179 to 364 s each on 16 vCPUs (AMD EPYC, Intel Xeon).", "levels of the glass in our DFT code, once with HSE06 and twice with dielectric-dependent PBE0, 6 runs (102 atoms): 189 to 661 s each on 16 vCPUs (AMD EPYC, Intel Xeon).", "melt and quench of the insulator on the channel with PET-MAD, 10 runs (279 atoms): 1,370 to 1,750 s each on 16 vCPUs (AMD EPYC).", "r²SCAN relaxation of the stack in our DFT code, 10 runs (369 atoms): 388 to 799 s each on 16 vCPUs (AMD EPYC, Intel Xeon)."]}